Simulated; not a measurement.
{"formula": "Ca2TiSn2O8", "space_group": "C2/m", "property": "electronic permittivity and Born charges", "method": {"name": "HSE06 perturbation theory, with the ions held, on the structure from r²SCAN", "program": "dft", "known_error": "In our tests of HSE06 on 19 crystals without moments, the electronic permittivity was typically 2% from the measured one, and at worst 35% too low."}, "notes": ["The indices and the reflectance, at normal incidence, hold well below the gap and above the vibrations, and the polarisability is by Clausius and Mossotti's relation. A single permittivity is a mean over directions, and the single index and the reflectance follow from the mean electronic permittivity. The principal indices are listed lowest first, and the birefringence is their spread.", "Tensors have x along a and y in the plane of a and b, and a Born tensor is that of the atom at its site's listed position, with a row for each direction of the field. An element's sites are numbered in the structure's order.", "The structure's stability wasn't tested in HSE06.", "The values leave out spin–orbit coupling.", "The remaining notes are on the crystal's structure and ground state.", "In a wide-gap oxide of Ti, V, Nb, Ta, Mo or W, the gap in r²SCAN is typically 0 to 15% below the measured edge of absorption, by our tests."], "caution": "Some of these results are doubtful; see the notes after them.", "values": {"electronic_permittivity": 3.62, "refractive_index": 1.9, "principal_refractive_indices": [1.777, 1.947, 1.974], "birefringence": 0.197, "reflectance_below_the_gap": 0.097, "electronic_polarisability_Å3_per_formula_unit": 19.2, "electronic_permittivity_tensor": [[3.29, 0, -0.29], [0, 3.79, 0], [-0.29, 0, 3.76]], "born_charges_e": [{"site": "Ca", "mean": 2.52, "tensor": [[3.03, 0, 0.21], [0, 2.25, 0], [0.22, 0, 2.28]]}, {"site": "Ti", "mean": 5.13, "tensor": [[4.45, 0, -1.5], [0, 4.95, 0], [-1.7, 0, 5.98]]}, {"site": "Sn", "mean": 3.74, "tensor": [[2.48, 0, -0.46], [0, 4.65, 0], [-0.36, 0, 4.1]]}, {"site": "O1", "mean": -2.26, "tensor": [[-1.51, 0, 0.13], [0, -1.99, 0], [0.12, 0, -3.28]]}, {"site": "O2", "mean": -1.99, "tensor": [[-1.91, 0, 0.46], [0, -2.52, 0], [0.28, 0, -1.55]]}, {"site": "O3", "mean": -2.29, "tensor": [[-2.15, -0.7, 0.21], [-0.81, -2.43, 0.34], [0.29, 0.35, -2.27]]}]}, "structure": {"cell": {"a": 11.23, "b": 6.349, "c": 5.152, "beta": 109.79}, "sites": [["Ca", "4i", 0.2783, 0, 0.8528], ["Ti", "2a", 0, 0, 0], ["Sn", "4h", 0, 0.2609, 0.5], ["O", "4i", 0.1, 0, 0.4041], ["O", "4i", 0.3892, 0, 0.5514], ["O", "8j", 0.1064, 0.2138, 0.9076]], "relaxed_in": "r²SCAN", "starting_structure": "a calculated one from the Open Quantum Materials Database"}, "ground_state": {"method": "r²SCAN", "program": "dft", "energy_above_hull_meV_per_atom": 63, "magnetic_order": "none"}, "notes_on_the_results": {"notes": ["Those differ slightly, which adds to the error of any difference between the runs, and can by itself fail a check.", "The field's first k-mesh was too coarse, so HSE06's response is from a finer one."]}, "run_times": {"this_property": ["HSE06 single point (13 atoms, 24 k-points): 12 s on 16 vCPUs (Intel Xeon).", "HSE06 DFPT permittivity and Born charges with their ground state (13 atoms, 24 k-points): 7.0 min on 16 vCPUs (Intel Xeon).", "HSE06 DFPT permittivity and Born charges with their ground state (13 atoms, 60 k-points, further k-points of its own for the field's response): 2.5 min on 16 vCPUs (Intel Xeon).", "Together these used 2.6 vCPU-hours."]}}